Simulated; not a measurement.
{"formula": "Ni5Si", "space_group": "Cm", "property": "Bader charges", "method": {"name": "r²SCAN, with Bader's analysis of the density", "program": "our DFT code", "known_error": "In our tests on over 100 crystals, our DFT code's and VASP's mean charges of an element differed by 0.01 e in the median, and by about 0.3 e at most, in perchlorates, where our DFT code's match a calculation with all the electrons."}, "notes": ["Sites are numbered by element in the order of the structure's list, and are given only where an element's atoms differ by 0.05 e or more.", "A Bader charge is not an oxidation state: in a salt it's usually smaller, and in an alloy it also counts how the atoms share the space.", "Our own script averages the atoms' charges, and gives any maximum of the density on a bond between two like atoms of a non-metal or metalloid to those atoms.", "Electrons between the atoms, as in an electride, count as an atom's unless the density has a maximum there.", "The remaining notes are on the crystal's structure and ground state.", "r²SCAN can give a metal moments that are too large, or that the real one lacks, and can choose the wrong order."], "caution": "The crystal's structure or ground state is in some doubt; see the notes after the results.", "structure": {"cell": {"a": 9.028, "b": 2.541, "c": 5.734, "beta": 106.6}, "sites": [["Ni", "2a", 0, 0, 0], ["Ni", "2a", 0.0346, 0, 0.5944], ["Ni", "2a", 0.3171, 0, 0.6771], ["Ni", "2a", 0.3625, 0, 0.245], ["Ni", "2a", 0.6574, 0, 0.34], ["Si", "2a", 0.7021, 0, 0.9244]], "relaxed_in": "r²SCAN", "starting_structure": "a calculated one from the Alexandria database"}, "values": {"mean_charges_e": {"Ni": -0.1, "Si": 0.51}, "charges_of_unlike_sites_e": {"Ni1": -0.13, "Ni2": -0.09, "Ni3": -0.14, "Ni4": -0.15, "Ni5": 0.01}, "mean_basin_volumes_Å3": {"Ni": 10.6, "Si": 10.1}}, "ground_state": {"method": "r²SCAN", "program": "our DFT code", "energy_above_hull_meV_per_atom": 108, "magnetic_order": "ferromagnetic", "kind_of_order_is_decided_in_this_method": false}, "notes_on_the_results": {"notes": ["The remaining notes are on the crystal's structure and ground state.", "Another structure of this formula, one from Alexandria in space group Cmmm, lies 79 meV per atom below the crystal.", "The magnetic order is undecided, since the lowest states are too close to rank with confidence."]}, "run_times": {"this_property": ["Our DFT code, r²SCAN single point with Bader charges (6 atoms, 1,600 k-points, spin-polarised): 2.1 min on 16 vCPUs (Intel Xeon)."]}}